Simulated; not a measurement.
{"material": "amorphous SiO₂/largely crystalline HfO₂ with an oxide layer of 75% Sr and 25% Ga", "family": "dipole layers between amorphous silica and largely crystalline hafnia", "design": {"dopant": "Sr", "codopant": "Ga", "share": 25}, "added_cations_1e14_per_cm2": {"Ga": 1.81, "Sr": 5.44}, "method": "Learned potentials made this structure. NEP89 quenched the two films, and PET-MAD relaxed them, and then, with every mass set to 25 u, melted the middle of the stack at 5000 K, held it at 3200 K for 4.5 ps, cooled it to 1400 K in 9 ps and then to 100 K, and relaxed it. r²SCAN at 500 eV (PAW, Γ point, dipole correction) then relaxed it for up to 12 steps, towards 0.12 eV/Å. Atoms tagged 0 stayed where the potentials put them, and those tagged 2 moved as one body. The undoped stacks' and crystalline oxides' values were calculated beforehand in the DFT code, with the same PAW files. A threshold shift is the vacuum step of a blank, which is the same stack with a layer of HfO₂, less this stack's.", "check_against_measurements": "This method missed its check: for six elements, differences between mean shifts were 0.32 V off, where 0.25 was allowed and predicting no change gives 0.44. That supports a large change's direction, and not its size. The other quantities are unchecked. No measured shift was compared for Ga. Measured with Sr alone, in other stacks: the most negative of five caps of unknown dose (Kirsch et al., Applied Physics Letters, 2008), whose shifts were 0.25 to 0.6 V in size (Sivasubramani et al., VLSI Symposium 2007).", "limits": "There is no silicon channel, gate metal or fixed charge, and the layer was put at the interface by hand. The potentials have no explicit long-range electrostatics. PET-MAD's energies favour large dipoles more than r²SCAN's do, so it probably exaggerates differences between layers. The slab's free faces can set its gap. The melt's height is fixed by an assumed volume for each oxide, which the added thickness mostly repeats.", "note": "This is one small glass. Its step scatters from glass to glass by 0.6 to 1.2 V, depending on the layer, so only the mean of many is a prediction. A state's shares are as the DFT code divides it among the atoms, and another division would give other shares.", "zero_of_the_shifts": "The blank only adds HfO₂ to HfO₂, which should shift nothing, yet its vacuum step lies 0.26 ± 0.05 V from that of the stack with no layer, for an unknown cause. So the zero of these shifts is unsure by about that much, and those from the blank were mostly more negative than the measured ones.", "threshold_shift_of_all_cells_V": {"mean": -0.777, "standard_error": 0.074, "cells": 128, "mean_from_the_stack_with_no_layer": -0.512}, "r2SCAN": {"vacuum_step_hafnia_less_silica_eV": 0.45, "slab_gap_eV": 3.676, "highest_filled_state_shares": {"Si": 0.0, "O": 0.95, "Hf": 0.05, "Sr": 0.0, "Ga": 0.0}, "lowest_empty_state_shares": {"Si": 0.23, "O": 0.71, "Hf": 0.01, "Sr": 0.04, "Ga": 0.01}, "threshold_shift_V": -1.93, "largest_force_left_eV_per_angstrom": 0.095, "dopants": {"Ga": {"effective_coordination_number": 3.98, "oxygen_bond_angstrom": 1.853, "share_of_its_oxygens_on_Si": 0.5, "share_of_its_oxygens_on_Hf": 0.5}, "Sr": {"effective_coordination_number": 5.07, "oxygen_bond_angstrom": 2.51, "share_of_its_oxygens_on_Si": 0.58, "share_of_its_oxygens_on_Hf": 0.46}}, "Si_O_Si_bridges": 41, "oxygens_on_one_Si": 14, "O_O_bonds": 0}, "structure_from_the_learned_potentials": {"cell_angstrom": [10.5, 10.5, 29.0], "elements": "Si O Si O O O O O O Si O O Si O O O Si O O O Si O O O Si O O O O O Si O Si Si Si Si Si Si O O O O O Si Si O O O Si O O Si O Si Si O O Si O Si O O O O Si O O O O O Si O O Hf O O O O O O O O Hf Hf O Hf O O Hf O O O O O O O O O Hf Hf Hf Hf Hf Hf Hf O Hf O O O O O Hf Hf Hf Hf O O O Hf O O O Hf O O O Hf O O O O O Hf Hf O O O O Hf O Hf O O O Sr O O Ga O O O O Sr Sr O Ga Sr Sr Sr O", "tags": "00101001100001000111111100000101000011100011011011010110011001000110111021122122111211212121211222121211122111121121221122221122221212211212122111111111111111111", "positions_angstrom": [[4.132, 8.754, 5.923], [2.688, 8.373, 5.222], [7.569, 10.37, 13.22], [7.721, 10.191, 6.285], [4.558, 8.235, 16.122], [3.812, 10.216, 6.531], [1.936, 1.716, 6.042], [4.234, 2.621, 10.203], [6.711, 9.646, 11.988], [5.612, 3.394, 6.635], [0.353, 2.418, 8.132], [10.269, 0.332, 6.638], [8.254, 7.881, 8.459], [9.235, 2.854, 10.312], [8.756, 3.938, 7.894], [3.432, 5.638, 8.342], [9.342, 2.672, 8.725], [2.582, 0.633, 10.877], [2.158, 10.449, 13.589], [6.579, 4.136, 10.708], [2.557, 10.033, 12.112], [4.329, 5.034, 10.387], [6.64, 0.293, 14.482], [1.37, 6.533, 10.053], [0.407, 1.832, 6.593], [3.043, 1.366, 8.311], [9.001, 9.326, 8.442], [4.945, 4.82, 6.212], [0.233, 7.231, 5.543], [8.836, 9.492, 13.608], [9.237, 6.753, 5.982], [3.731, 7.538, 9.922], [8.638, 3.799, 6.267], [2.546, 6.866, 8.966], [3.883, 5.871, 6.787], [1.753, 7.31, 6.069], [1.558, 7.117, 11.651], [6.309, 4.993, 12.121], [4.996, 0.173, 10.038], [9.83, 2.774, 5.766], [2.514, 5.866, 5.891], [5.71, 3.415, 8.24], [10.397, 0.757, 11.561], [8.582, 3.928, 13.793], [7.04, 8.724, 6.065], [5.718, 6.515, 11.826], [1.054, 1.983, 16.181], [8.46, 1.379, 8.247], [5.22, 3.8, 9.794], [8.006, 1.265, 12.383], [4.424, 7.41, 6.811], [4.346, 6.731, 16.591], [5.634, 8.903, 5.261], [4.254, 6.49, 11.092], [9.371, 1.912, 11.743], [9.16, 6.843, 7.604], [8.917, 5.226, 5.554], [3.686, 1.158, 9.816], [1.625, 8.758, 11.558], [3.354, 1.25, 6.743], [6.888, 8.104, 7.587], [0.167, 6.754, 12.305], [7.098, 3.296, 5.97], [4.581, 2.198, 6.231], [8.854, 0.055, 7.397], [4.106, 9.451, 12.195], [5.238, 1.335, 12.424], [1.863, 7.658, 7.688], [8.25, 7.362, 9.951], [2.998, 6.506, 12.164], [5.305, 10.423, 11.647], [8.114, 7.74, 5.319], [9.206, 1.612, 23.724], [6.816, 1.66, 18.445], [8.029, 5.126, 20.118], [6.397, 1.61, 23.774], [9.207, 5.115, 23.722], [8.17, 3.4, 18.093], [1.467, 3.361, 21.963], [3.962, 8.611, 23.725], [5.394, 5.275, 19.736], [0.038, 5.181, 19.933], [1.78, 1.712, 18.075], [0.001, 10.359, 23.351], [2.875, 10.393, 17.897], [4.284, 3.389, 19.615], [3.957, 1.617, 23.72], [2.984, 3.434, 18.076], [7.835, 1.612, 22.252], [7.804, 5.088, 12.816], [3.998, 6.86, 21.766], [2.81, 8.608, 20.019], [9.213, 8.613, 23.725], [4.58, 2.384, 15.062], [0.675, 6.911, 18.304], [3.954, 5.115, 23.726], [6.396, 5.11, 23.776], [3.992, 3.368, 21.765], [9.354, 3.51, 19.706], [5.251, 6.861, 23.351], [6.897, 5.054, 18.358], [2.586, 5.112, 22.249], [1.562, 5.035, 18.516], [9.48, 6.917, 19.613], [4.21, 6.965, 19.71], [6.717, 3.362, 21.962], [0.004, 6.861, 23.347], [0.007, 8.676, 19.811], [8.128, 0.112, 18.003], [1.946, 3.743, 14.022], [0.537, 3.103, 18.788], [9.243, 3.36, 21.768], [1.377, 8.913, 18.324], [3.788, 4.053, 14.406], [7.834, 5.112, 22.251], [4.272, 10.397, 19.465], [9.246, 10.36, 21.767], [1.148, 5.112, 23.773], [0.42, 0.312, 18.694], [9.19, 10.235, 19.643], [1.147, 1.61, 23.778], [6.404, 8.613, 23.777], [6.721, 10.36, 21.959], [5.247, 3.362, 23.349], [5.696, 3.366, 18.095], [8.281, 1.65, 20.107], [6.722, 6.863, 21.965], [5.254, 10.36, 23.349], [1.47, 10.362, 21.963], [3.997, 10.358, 21.768], [8.059, 8.566, 20.09], [9.247, 6.863, 21.765], [5.481, 1.599, 19.974], [2.59, 8.613, 22.251], [2.583, 1.612, 22.252], [2.902, 1.61, 19.994], [2.878, 5.117, 20.135], [1.473, 6.863, 21.957], [7.446, 3.04, 14.455], [10.497, 3.36, 23.351], [8.386, 6.576, 17.922], [7.839, 8.612, 22.252], [1.154, 8.61, 23.774], [5.289, 8.581, 19.403], [3.285, 6.626, 17.892], [9.546, 9.031, 11.302], [5.248, 4.213, 13.03], [5.45, 0.325, 17.781], [6.019, 2.02, 13.955], [9.611, 3.2, 12.729], [1.079, 4.933, 16.599], [9.593, 4.516, 14.893], [3.901, 5.653, 15.487], [9.377, 5.399, 10.765], [6.734, 8.68, 17.466], [0.7, 8.908, 16.475], [0.748, 3.643, 15.381], [10.16, 6.735, 16.034], [0.163, 0.087, 14.873], [4.036, 10.412, 15.415], [5.801, 6.289, 17.21]]}, "structure_after_r2SCAN": {"cell_angstrom": [10.5, 10.5, 29.0], "elements": "Si O Si O O O O O O Si O O Si O O O Si O O O Si O O O Si O O O O O Si O Si Si Si Si Si Si O O O O O Si Si O O O Si O O Si O Si Si O O Si O Si O O O O Si O O O O O Si O O Hf O O O O O O O O Hf Hf O Hf O O Hf O O O O O O O O O Hf Hf Hf Hf Hf Hf Hf O Hf O O O O O Hf Hf Hf Hf O O O Hf O O O Hf O O O Hf O O O O O Hf Hf O O O O Hf O Hf O O O Sr O O Ga O O O O Sr Sr O Ga Sr Sr Sr O", "tags": "00101001100001000111111100000101000011100011011011010110011001000110111021122122111211212121211222121211122111121121221122221122221212211212122111111111111111111", "positions_angstrom": [[4.132, 8.754, 5.923], [2.688, 8.373, 5.222], [7.482, 10.519, 13.266], [7.721, 10.191, 6.285], [4.449, 8.925, 15.606], [3.812, 10.216, 6.531], [1.936, 1.716, 6.042], [4.185, 2.704, 10.188], [6.572, 9.728, 12.128], [5.612, 3.394, 6.635], [0.353, 2.418, 8.132], [10.269, 0.332, 6.638], [8.254, 7.881, 8.459], [9.193, 2.914, 10.296], [8.756, 3.938, 7.894], [3.432, 5.638, 8.342], [9.342, 2.672, 8.725], [2.476, 0.714, 10.766], [1.855, 10.673, 13.385], [6.564, 4.22, 10.635], [2.393, 10.143, 12.007], [4.313, 5.112, 10.394], [6.676, 0.56, 14.555], [1.378, 6.53, 10.054], [0.407, 1.832, 6.593], [3.043, 1.366, 8.311], [9.001, 9.326, 8.442], [4.945, 4.82, 6.212], [0.233, 7.231, 5.543], [8.76, 9.642, 13.664], [9.237, 6.753, 5.982], [3.726, 7.602, 9.852], [8.638, 3.799, 6.267], [2.546, 6.866, 8.966], [3.883, 5.871, 6.787], [1.753, 7.31, 6.069], [1.547, 7.2, 11.626], [6.301, 5.141, 12.008], [4.968, 0.271, 10.127], [9.83, 2.774, 5.766], [2.514, 5.866, 5.891], [5.71, 3.415, 8.24], [10.278, 0.821, 11.533], [8.536, 4.142, 13.72], [7.04, 8.724, 6.065], [5.74, 6.669, 11.702], [1.128, 2.655, 15.822], [8.46, 1.379, 8.247], [5.19, 3.866, 9.778], [7.894, 1.361, 12.323], [4.424, 7.41, 6.811], [4.333, 7.448, 16.164], [5.634, 8.903, 5.261], [4.25, 6.596, 11.051], [9.272, 1.992, 11.72], [9.16, 6.843, 7.604], [8.917, 5.226, 5.554], [3.666, 1.229, 9.818], [1.542, 8.829, 11.431], [3.354, 1.25, 6.743], [6.888, 8.104, 7.587], [0.159, 6.856, 12.303], [7.098, 3.296, 5.97], [4.581, 2.198, 6.231], [8.854, 0.055, 7.397], [3.93, 9.562, 12.192], [5.086, 1.4, 12.564], [1.863, 7.658, 7.688], [8.255, 7.371, 9.954], [3.011, 6.66, 12.128], [5.18, 10.509, 11.755], [8.114, 7.74, 5.319], [9.194, 2.471, 23.289], [6.805, 2.515, 18.005], [8.026, 5.985, 19.682], [6.386, 2.468, 23.339], [9.195, 5.973, 23.286], [8.171, 4.264, 17.658], [1.456, 4.22, 21.527], [3.951, 9.469, 23.29], [5.398, 6.113, 19.318], [0.027, 6.021, 19.489], [1.785, 2.522, 17.762], [-0.01, 11.218, 22.916], [2.87, 11.197, 17.576], [4.285, 4.249, 19.183], [3.946, 2.476, 23.285], [2.984, 4.259, 17.628], [7.823, 2.47, 21.816], [7.806, 5.228, 12.654], [3.987, 7.719, 21.33], [2.796, 9.409, 19.603], [9.201, 9.471, 23.289], [4.502, 2.77, 15.008], [0.66, 7.748, 17.872], [3.943, 5.973, 23.29], [6.384, 5.969, 23.34], [3.98, 4.226, 21.33], [9.345, 4.358, 19.274], [5.24, 7.72, 22.916], [6.905, 5.909, 17.935], [2.574, 5.971, 21.814], [1.552, 5.876, 18.083], [9.453, 7.754, 19.179], [4.214, 7.79, 19.281], [6.706, 4.22, 21.526], [-0.008, 7.72, 22.911], [-0.032, 9.506, 19.422], [8.14, 0.975, 17.532], [2.01, 4.288, 13.72], [0.519, 3.946, 18.334], [9.232, 4.219, 21.332], [1.37, 9.733, 17.999], [3.799, 4.494, 14.348], [7.822, 5.97, 21.815], [4.312, 11.233, 19.078], [9.234, 11.218, 21.332], [1.136, 5.97, 23.337], [0.407, 1.136, 18.323], [9.146, 11.074, 19.213], [1.135, 2.469, 23.343], [6.392, 9.471, 23.341], [6.709, 11.219, 21.524], [5.235, 4.22, 22.914], [5.688, 4.224, 17.647], [8.256, 2.498, 19.66], [6.71, 7.721, 21.529], [5.242, 11.218, 22.914], [1.459, 11.22, 21.527], [3.985, 11.217, 21.333], [8.028, 9.417, 19.648], [9.235, 7.721, 21.329], [5.482, 2.477, 19.552], [2.578, 9.471, 21.816], [2.572, 2.47, 21.816], [2.897, 2.477, 19.591], [2.866, 5.957, 19.693], [1.462, 7.722, 21.522], [7.415, 3.26, 14.414], [10.486, 4.219, 22.916], [8.394, 7.411, 17.466], [7.827, 9.47, 21.817], [1.142, 9.468, 23.339], [5.274, 9.407, 18.944], [3.283, 7.38, 17.469], [9.456, 9.067, 11.384], [5.26, 4.403, 12.96], [5.445, 1.151, 17.412], [5.938, 2.239, 14.006], [9.553, 3.252, 12.74], [1.101, 5.749, 16.135], [9.54, 4.924, 14.672], [3.987, 6.252, 15.143], [9.467, 5.439, 10.724], [6.675, 9.574, 16.883], [0.829, 9.734, 16.093], [0.778, 4.322, 15.078], [10.162, 7.568, 15.589], [-0.061, 0.84, 14.659], [3.503, 10.978, 15.181], [5.809, 7.146, 16.801]]}, "run_times": ["melt and quench of 2 cells with the learned potential PET-MAD, 64 runs (161 atoms): 2,079 to 7,228 s each on 4 vCPUs (AMD EPYC, Intel Xeon).", "r²SCAN relaxation, 128 runs (161 atoms): 100 to 903 s each on 16 vCPUs (AMD EPYC, Intel Xeon).", "HSE06 single point, 4 runs (161 atoms): 386 to 603 s each on 16 vCPUs (AMD EPYC)."]}